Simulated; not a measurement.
{"formula": "TlPtSe", "space_group": "C2/m", "property": "relaxed structure and formation energy", "method": {"name": "r²SCAN+rVV10", "program": "our DFT code"}, "notes": ["A learned potential took the relaxation's first steps, and DFT finished it. No distortion of lower symmetry was looked for, except any that an order of spins or orbitals brings, so the crystal may be unstable against one.", "The values with spin–orbit coupling rest on a further run, with no atom moved. All the others leave it out. In our tests on six compounds, our DFT code and VASP differed by 0.01 eV per atom on average in the coupling's effect on the formation energy.", "The hull is built from a list of measured and predicted phases of these elements, in the same method. Most of those were relaxed by a learned potential and then loosely by DFT, which in a few left the potential's cell as it was.", "In our tests the cohesive energies of 22 transition metals missed by 0.4 eV per atom on average, and a compound carries its elements' errors in proportion.", "Without spin–orbit coupling, which lowers free atoms of Tl, Pb, Bi and Po, the cohesive energy is too high.", "The states at the Fermi level are averaged over about 0.1 eV.", "A label such as Pt1 counts that element's sites, in the structure's order.", "The formation energy is relative to hcp Tl, fcc Pt and trigonal Se.", "Our list of phases has no other structure of this formula, so none was compared."], "structure": {"cell": {"a": 12.433, "b": 3.727, "c": 6.408, "beta": 95.33}, "sites": [["Tl", "4i", 0.1537, 0, 0.3652], ["Pt", "2a", 0, 0, 0], ["Pt", "2d", 0, 0.5, 0.5], ["Se", "4i", 0.4003, 0, 0.153]], "relaxed_in": "r²SCAN+rVV10", "before_relaxation": {"source": "a calculated one from the Alexandria database", "space_group": "C2/m", "cell": {"a": 12.821, "b": 3.802, "c": 6.601, "beta": 92.87}, "sites": [["Tl", "4i", 0.1515, 0, 0.353], ["Pt", "2a", 0, 0, 0], ["Pt", "2d", 0, 0.5, 0.5], ["Se", "4i", 0.4077, 0, 0.1646]]}}, "values": {"formation_energy_eV_per_atom": -0.366, "energy_above_hull_meV_per_atom": 27, "cohesive_energy_eV_per_atom": 4.09, "band_gap_eV": 0.0, "states_at_fermi_level_per_eV_per_atom": 0.15, "unenhanced_sommerfeld_coefficient_mJ_per_K2_per_mol_of_atoms": 0.35, "density_g_per_cm3": 10.75, "volume_Å3_per_atom": 24.64, "magnetic_order": "none", "formation_energy_with_spin_orbit_eV_per_atom": -0.325, "band_gap_with_spin_orbit_eV": 0.0, "states_at_fermi_level_with_spin_orbit_per_eV_per_atom": 0.17, "dimensions_of_bonding": 3, "is_polar": false, "nearest_neighbours_Å": {"Pt–Se": 2.44, "Tl–Pt": 2.86}, "neighbours": {"Tl": "3 Pt (2 at 2.86 and 1 at 2.88 Å), 2 Tl at 3.38 Å and 1 Se at 3.47 Å [6 more Se at 3.72 to 3.81 Å]", "Pt1": "4 Se at 2.49 Å and 2 Tl at 2.88 Å [PtSe₄ square, angles 83 to 97°]", "Pt2": "2 Se at 2.44 Å (180° apart) and 4 Tl at 2.86 Å", "Se": "3 Pt (1 at 2.44 and 2 at 2.49 Å) and 1 Tl at 3.47 Å [SePt₃ trigonal pyramid]"}, "shortest_distances_of_other_pairs_Å": {"Pt–Pt": 3.71}, "lowest_mixture_of_other_formulas": [{"formula": "TlPt2Se3", "space_group": "P-3m1", "share_of_atoms": 0.571, "formation_energy_eV_per_atom": -0.496, "structure_is_from": "the Materials Project"}, {"formula": "PtTl", "space_group": "P6_3/mmc", "share_of_atoms": 0.286, "formation_energy_eV_per_atom": -0.169, "structure_is_from": "OQMD"}, {"formula": "Tl2Se", "space_group": "P3", "share_of_atoms": 0.143, "formation_energy_eV_per_atom": -0.424, "structure_is_by_analogy": true}], "energy_above_that_mixture_meV_per_atom": 27}, "notes_on_the_results": {"notes": ["Through its 4 Se, Pt1 shares edges with 2 Pt, and corners with 4 Pt (Pt–Se–Pt 97°). Through its 2 Se, Pt2 shares corners with 4 Pt (Pt–Se–Pt 97°). That count leaves out Tl.", "The crystal's strongest bonds, judged by their lengths, formed layers before its relaxation, and now form a three-dimensional network. A bond that joins them, Tl–Tl, has shortened from 3.64 to 3.38 Å.", "The relaxed crystal is itself among the listed phases, one from Alexandria.", "No lower state came from starting with parallel spins.", "It has no gap, as the valence and conduction bands overlap, by at least 0.68 eV.", "With spin–orbit coupling it has no gap, as the valence and conduction bands overlap by at least 0.79 eV. Without it there is none, as they overlap by at least 0.68 eV. The two overlaps come from different k-points, so a change in them needn't all be the coupling's."], "on_the_method": {"known_error": "On compounds with a large volume per atom in our tests, it missed measured formation enthalpies by 0.06 eV per atom and volumes by 1.7% on average. Its competing phases and elements may have used any of our builds. Put on one zero, their energies agreed within 0.13 meV per atom in nine of ten, but about one magnetic run in fifty ended in another state."}}, "run_times": {"relaxation_and_ground_state": ["The learned potential PET-MAD, first guess at the structure, which DFT may not use (6 atoms): 16 s on 4 vCPUs (AMD EPYC).", "Our DFT code, r²SCAN+rVV10 single point, 4 runs (6 atoms): from 7 s (60 k-points, spin-polarised) to 18 s (240 k-points, spin-polarised, light settings) on 4 vCPUs, summing to 50 s.", "Our DFT code, r²SCAN+rVV10 relaxation, 2 runs (6 atoms): 39 s (240 k-points, 8 steps) and 55 s (640 k-points, 6 steps) on 4 vCPUs.", "Our DFT code, r²SCAN+rVV10 single point with band energies, 4 runs (6 atoms, 324 k-points): from 11 s (bands at 60 k-points) to 63 s (bands at 25 k-points) on 4 vCPUs, summing to 2.6 min.", "Our DFT code, r²SCAN+rVV10 single point with density of states (6 atoms, 128 k-points, 1,024-point k-mesh for the density of states): 12 s on 4 vCPUs (AMD EPYC 9R45).", "Our DFT code, r²SCAN+rVV10+SOC single point with density of states (6 atoms, 128 k-points, 1,024-point k-mesh for the density of states): 4 s on one H100 GPU.", "Our DFT code, r²SCAN+rVV10+SOC single point with band energies (6 atoms, 128 k-points, bands at 13 k-points): 37 s on 4 vCPUs (Intel Xeon Platinum 8175M).", "Together these used 24 vCPU-minutes and 4 s of an H100."]}}